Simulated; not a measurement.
{"formula": "ZrNiAl5", "space_group": "P4/mmm", "property": "optical response and colour of a metal", "method": {"name": "r²SCAN", "program": "dft", "known_error": "In our tests on 21 metals, its reflectance near 633 nm missed the measured one by 4 percentage points in the median, but by 19 to 28 in copper, TiN and AuAl₂, and in an earlier test by 38 in VN."}, "notes": ["The spectrum is that of independent particles, without local fields or spin–orbit coupling. The free electrons' damping isn't calculated, but taken as 0.1 eV. The transitions between bands are smeared by 0.1 eV, and their lifetimes, which would smooth peaks and dips, are left out.", "A reflectance is a flat surface's at normal incidence, and the colour is that of its mirror reflection in daylight. They and ε are means over polarisations. The film is free-standing and has that mean ε, and the sunlight is AM1.5G. The sphere is far smaller than the wavelength, and a value for a range is a mean over photon energy. The dip is the lowest clear local minimum from 390 to 750 nm, and its place is only rough.", "The lowest plasmon is taken as the first energy at which ε₁ rises through zero with an ε₂ under 2, or under 5 if that zero is sharp. The strongest peak of energy loss can lie far higher. Over 8 eV ε₁ often grazes zero, so the plasmon can be many eV wide, and another zero could have counted. Its energy hasn't been tested against measurement."], "values": {"unscreened_plasma_energy_of_free_electrons_eV": 4.83, "least_unscreened_plasma_energy_over_polarisations_eV": 3.25, "polarisation_of_plasmon_and_onset": "across c", "lowest_plasmon_eV": 16.44, "interband_onset_eV": null, "reflectance_percent": {"450 nm": 48, "550 nm": 50, "633 nm": 50, "650 nm": 51}, "permittivity_at_633_nm": {"ε1": 3.7, "ε2": 19}, "dip_in_reflectance": {"wavelength_nm": 460, "reflectance_percent": 48}, "interband_ε2": {"0.5 eV": 40, "0.75 eV": 32, "1 eV": 22, "1.25 eV": 21, "1.5 eV": 19, "2 eV": 19, "3 eV": 17, "5 eV": 11}, "colour_CIELAB": {"L*": 76, "a*": -1, "b*": 2, "C*": 2}, "sunlight_absorbed_by_an_opaque_piece_percent": 44, "daylight_through_a_10_nm_film_percent": 23, "width_of_hyperbolic_range_eV": 0.0, "absorption_of_a_small_sphere_in_water_um2_per_um3": {"400 to 700 nm": 13, "700 to 1350 nm": 6.3}, "mean_interband_ε2_from_800_to_2500_nm": 26}, "structure": {"cell": {"a": 4.108, "c": 6.677}, "sites": [["Zr", "1a", 0, 0, 0], ["Ni", "1b", 0, 0, 0.5], ["Al", "1c", 0.5, 0.5, 0], ["Al", "4i", 0, 0.5, 0.3036]], "relaxed_in": "r²SCAN", "starting_structure": "a calculated one from the Alexandria database"}, "ground_state": {"method": "r²SCAN", "program": "dft", "energy_above_hull_meV_per_atom": 21, "magnetic_order": "none"}, "notes_on_the_results": {"notes": ["The free electrons' plasma energy is 4.83 eV (5.5 across c and 3.3 along c). The plasmon is given for light polarised across c, where the crystal conducts best. That polarisation's ε₁ first rises through zero at 1.73 eV, but with an ε₂ of 15 that is too damped to count as a plasmon. The lowest zero that is sharp, or has little loss, is the plasmon at 16.44 eV.", "Up to 8 eV, the mean ε₂ of the transitions between bands has a local peak of 18 at 4.3 eV. For light polarised across c, the ε₂ of the transitions between bands is already over 1 at 0.3 eV, the lowest energy that is looked at, so no onset is given. A clear window, in which it stays under 1 just above the plasmon, is looked for only where the plasmon lies under 5 eV.", "At 633 nm, depending on the polarisation, it reflects 47% across c and 56% along c, a contrast of 9 points.", "Between 0.5 and 5 eV, a small sphere of it in water absorbs with its most prominent peak at 3.96 eV, where its cross-section for each volume is 32 μm² per μm³ and ε is −3.7 + 10i for the polarisation that absorbs most. By 5 eV that cross-section has risen further, to 45. The sphere's plasmon needs ε₁ near −3.5 and a small ε₂.", "From 0.70 eV to 1.73 eV, ε₁ is negative for one polarisation and positive for another, and that is the widest of several such stretches. But to count as hyperbolic it has to be larger in size than ε₂ in both, and no such range is 0.05 eV wide. Within that stretch it comes nearest at 1.33 eV, where ε is −7.3 + 19i across c and 9.9 + 26i along c."]}, "run_times": {"this_property": ["r²SCAN single point with independent-particle optics (7 atoms, 512 k-points, 69 bands, k·p interpolation between the k-points): 54 s on 4 vCPUs (AMD EPYC)."]}}